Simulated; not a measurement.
{"series": "Interstitial H, in a stack of amorphous HfO₂ between TiN(001) electrodes, by its depth", "what_changes": "its depth", "about": "These values are gathered from the members' own records, and the series may have further members that aren't given here. A pair of members is compared in the methods that have both. The methods disagree on it if two put it in opposite orders, each by more than any stated margin, and it's otherwise too close to tell if one is within that margin. Signs are counted likewise. A percentage is null where the mean size is within the margin. Agreement between methods doesn't show that they're right.", "quantities": [{"quantity": "the formation energy at the electrode's Fermi level, with atoms from their elements, in eV", "methods_and_checks": ["Plane-wave PAW DFT, with waves that fade out about a cutoff of 510 eV and end at 561, a shifted 2×2×1 k-mesh and 0.2 eV of Gaussian smearing, extrapolated to none. The meta-GGA r²SCAN relaxed all the atoms, and so did the screened hybrid HSE06 for a defect that was put over 3.5 Å into the oxide. The other values, with the meta-GGA LAK's and the GGA PBEsol's, are single points on r²SCAN's structures. Each functional's last run had a search for lower electronic states, and a free spin unless a note says otherwise. A hybrid gives the oxide the widest gap of these, and is the least suited to the metal. Against 10 measured barriers for electrons, in stacks with stoichiometric interfaces, HSE06 was 1.34 eV off on average (42% of their size), mostly too low. That failed our check, as it did no better between like cases than predicting no change. Against 8 measured barriers for electrons, in stacks with oxidised interfaces, HSE06 was 0.80 eV off on average (25% of their size), mostly too low. That failed our check, as it did no better between like cases than predicting no change. A defect's shift of the barrier had the measured sign in 9 of 9 cases in HSE06, as a median over sites, though 7 of those medians were under 0.1 eV. No formation energy or size of a shift was checked. The members also differ in their sites' own bonding. The cell is neutral, so any charge on the defect comes from the electrodes, whose Fermi level sets it. Every value is for this cell's 8.6 × 10¹³ defects per cm², with no correction to a lone defect. Inside the oxide that density favours smaller charges, lowers a positive defect's levels and raises a negative one's. No value has vibrations or temperature. "], "members": [{"member": "3.2 Å inside the electrode from interface 1", "HSE06": 2.35, "LAK": 2.44, "r²SCAN": 2.34, "PBEsol": 2.07}, {"member": "1.6 Å from the electrode's outer plane at interface 1", "note": "In r²SCAN the bonding also changed over 5 Å from the defect (O207–Hf219, O208–Hf222 and Hf195–O242), which is particular to this model, and the bands' shifts include that dipole. Atoms there moved by up to 0.9 Å, so in another cell the energy could differ by half an eV or more. The barrier's shift is this form's, and not the defect's in general. In r²SCAN another form, in which no atom has left its site, is 1.13 eV higher, and at this cell's density shifts it by −0.06 eV instead of +0.27.", "HSE06": -0.61, "LAK": -0.82, "r²SCAN": -0.65, "PBEsol": -0.51}, {"member": "6.5 Å from the electrode's outer plane at interface 1, in the amorphous HfO₂", "note": "Its charge state is −1 in HSE06, LAK and r²SCAN. In HSE06 and r²SCAN the bonding also changed over 5 Å from the defect (Hf199–O282, O255–Hf281 and Hf156–O179), which is particular to this model, and the bands' shifts include that dipole.", "HSE06": -0.16, "LAK": 0.08, "r²SCAN": -0.09}, {"member": "8.6 Å from the electrode's outer plane at interface 1, in the amorphous HfO₂", "note": "Its charge state is −1 in HSE06, LAK and r²SCAN.", "HSE06": 0.56, "LAK": 0.55, "r²SCAN": 0.54}], "agreement": {"margin": 0.05, "all methods": {"on_each_member's_sign": {"agree": 3, "disagree": 1}, "on_each_pair's_order": {"agree": 6, "disagree": 0}}, "LAK against HSE06": {"on_each_member's_sign": {"agree": 3, "disagree": 1}, "on_each_pair's_order": {"agree": 6, "disagree": 0}, "mean_difference": 0.0275, "mean_absolute_difference_as_percent_of_the_mean_size": 14.9, "mean_absolute_difference_in_changes_between_members_as_percent_of_their_mean_size": 15.1}, "r²SCAN against HSE06": {"on_each_member's_sign": {"agree": 4, "disagree": 0}, "on_each_pair's_order": {"agree": 6, "disagree": 0}, "mean_difference": 0.0, "mean_absolute_difference_as_percent_of_the_mean_size": 3.8, "mean_absolute_difference_in_changes_between_members_as_percent_of_their_mean_size": 3.5}, "PBEsol against HSE06": {"on_each_member's_sign": {"agree": 2, "disagree": 0}, "on_each_pair's_order": {"agree": 1, "disagree": 0}, "mean_difference": -0.09, "mean_absolute_difference_as_percent_of_the_mean_size": 12.8, "mean_absolute_difference_in_changes_between_members_as_percent_of_their_mean_size": 12.8}}}, {"quantity": "the shift of the electron barrier at the nearer interface, in eV", "methods_and_checks": ["Plane-wave PAW DFT, with waves that fade out about a cutoff of 510 eV and end at 561, a shifted 2×2×1 k-mesh and 0.2 eV of Gaussian smearing, extrapolated to none. The meta-GGA r²SCAN relaxed all the atoms, and so did the screened hybrid HSE06 for a defect that was put over 3.5 Å into the oxide. The other values, with the meta-GGA LAK's and the GGA PBEsol's, are single points on r²SCAN's structures. Each functional's last run had a search for lower electronic states, and a free spin unless a note says otherwise. A hybrid gives the oxide the widest gap of these, and is the least suited to the metal. Against 10 measured barriers for electrons, in stacks with stoichiometric interfaces, HSE06 was 1.34 eV off on average (42% of their size), mostly too low. That failed our check, as it did no better between like cases than predicting no change. Against 8 measured barriers for electrons, in stacks with oxidised interfaces, HSE06 was 0.80 eV off on average (25% of their size), mostly too low. That failed our check, as it did no better between like cases than predicting no change. A defect's shift of the barrier had the measured sign in 9 of 9 cases in HSE06, as a median over sites, though 7 of those medians were under 0.1 eV. No formation energy or size of a shift was checked. The members also differ in their sites' own bonding. The cell is neutral, so any charge on the defect comes from the electrodes, whose Fermi level sets it. Every value is for this cell's 8.6 × 10¹³ defects per cm², with no correction to a lone defect. Inside the oxide that density favours smaller charges, lowers a positive defect's levels and raises a negative one's. No value has vibrations or temperature. "], "members": [{"member": "3.2 Å inside the electrode from interface 1", "HSE06": 0.0, "LAK": 0.0, "r²SCAN": 0.0, "PBEsol": 0.0}, {"member": "1.6 Å from the electrode's outer plane at interface 1", "note": "In r²SCAN the bonding also changed over 5 Å from the defect (O207–Hf219, O208–Hf222 and Hf195–O242), which is particular to this model, and the bands' shifts include that dipole. Atoms there moved by up to 0.9 Å, so in another cell the energy could differ by half an eV or more. The barrier's shift is this form's, and not the defect's in general. In r²SCAN another form, in which no atom has left its site, is 1.13 eV higher, and at this cell's density shifts it by −0.06 eV instead of +0.27.", "HSE06": 0.28, "LAK": 0.29, "r²SCAN": 0.27, "PBEsol": 0.24}], "agreement": {"margin": 0.02, "all methods": {"on_each_member's_sign": {"agree": 1, "disagree": 0, "too_close_to_tell": 1}, "on_each_pair's_order": {"agree": 1, "disagree": 0}}, "LAK against HSE06": {"on_each_member's_sign": {"agree": 1, "disagree": 0, "too_close_to_tell": 1}, "on_each_pair's_order": {"agree": 1, "disagree": 0}, "mean_difference": 0.005, "mean_absolute_difference_as_percent_of_the_mean_size": 3.6, "mean_absolute_difference_in_changes_between_members_as_percent_of_their_mean_size": 3.6}, "r²SCAN against HSE06": {"on_each_member's_sign": {"agree": 1, "disagree": 0, "too_close_to_tell": 1}, "on_each_pair's_order": {"agree": 1, "disagree": 0}, "mean_difference": -0.005, "mean_absolute_difference_as_percent_of_the_mean_size": 3.6, "mean_absolute_difference_in_changes_between_members_as_percent_of_their_mean_size": 3.6}, "PBEsol against HSE06": {"on_each_member's_sign": {"agree": 1, "disagree": 0, "too_close_to_tell": 1}, "on_each_pair's_order": {"agree": 1, "disagree": 0}, "mean_difference": -0.02, "mean_absolute_difference_as_percent_of_the_mean_size": 14.3, "mean_absolute_difference_in_changes_between_members_as_percent_of_their_mean_size": 14.3}}}]}